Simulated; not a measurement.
{"formula": "SrAg2SiS4", "space_group": "I222", "property": "point defect", "of": {"defect": "S on Si's site"}, "method": {"name": "r²SCAN supercell at one k-point, searched from several starting structures in PBEsol, corrected for its size, and set against HSE06's band edges", "program": "VASP 6.6.1, with our DFT code for the band edges and the permittivity, and pydefect 0.10.1 for the correction"}, "notes": ["Charges from +2 to −4 were calculated, in a supercell of 48 atoms whose images lie 10.2 Å apart. There, at one mean-value k-point, away from Γ, VASP relaxed 27 defect structures with PBEsol, and then, with r²SCAN, the best at each charge that the defect held. A relaxation stops, often at its first step in the second functional, once it is predicted to gain under 4 meV more in the first or 8 meV in the second, and that gain is counted. One that runs out of steps may have up to 50 meV left. The size correction (after Kumagai and Oba) uses a static permittivity of 10.4 to 14.7 by axis.", "Only the nearest neighbours are listed, so longer bonds may be left out.", "The remaining notes are on the crystal's structure and ground state.", "r²SCAN puts Cu's and Ag's filled d levels too high, so such a compound's gap is typically 0.6 to 1.1 eV too narrow, and can close."], "caution": "Some of these results are doubtful; see the notes after them.", "structure": {"cell": {"a": 6.747, "b": 6.841, "c": 7.626}, "sites": [["Ag", "4i", 0, 0, 0.2966], ["Sr", "2b", 0.5, 0, 0], ["Si", "2d", 0, 0.5, 0], ["S", "8k", 0.1827, 0.3164, 0.8422]], "relaxed_in": "r²SCAN", "starting_structure": "a calculated one, made by putting other elements into a structure from the Materials Project or the Crystallography Open Database and relaxing it with the learned potential PET-OMat"}, "values": {"stable_charges": null, "transition_levels": null, "formation_energy_with_fermi_level_at_valence_band_top_eV": null, "formation_energy_with_fermi_level_in_mid_gap_eV": null}, "ground_state": {"method": "r²SCAN", "program": "our DFT code", "energy_above_hull_meV_per_atom": 0, "magnetic_order": "none"}, "notes_on_the_results": {"notes": ["The band edges are HSE06's, by our DFT code, 1.7 eV apart. Aligned by the mean electrostatic potential, HSE06's valence-band top lies 0.43 eV below r²SCAN's, and its conduction-band bottom 0.15 eV above r²SCAN's, whose gap is 1.13 eV with the supercell's settings. Unless it is said below, a deep level stays put while those edges move, so its depth changes by that edge's shift.", "The defect's levels aren't settled, since at a charge of −4 the whole cell rearranged. Started from the same rearrangement, the perfect supercell gains nothing that matters in PBEsol, so the rearrangement is the defect's own, and reaches too far for this cell.", "The study goes on without counting those runs of the defect, so none of the numbers below is settled. As the Fermi level rises through the gap, the defect's charge goes from 0 to −1, then −2, then −4. (0/−1) isn't settled: it comes out 0.33 eV above the valence-band top and 1.38 eV below the conduction-band bottom, but would move towards the trapped hole's level by as much as that one is too deep. The crossing (0/−2) doesn't depend on that, and lies 0.45 eV above the valence-band top. (−1/−2) lies 0.57 eV above the valence-band top and 1.14 eV below the conduction-band bottom: its hole traps itself on a pair of S that were 3.21 Å apart. That comes from the closed shell's own orbital, counted from the band edge, which avoids the self-interaction that spreads such a carrier. This level moves with that edge, so HSE06's shift is no part of its depth. (−2/−4) lies 1.25 eV above the valence-band top and 0.46 eV below the conduction-band bottom. It takes more than one electron at once (negative U), and there the charge −3 lies 0.37 eV higher.", "At a charge of 0, it has 3 S at 2.07 to 2.49 Å, where Si had 4 S at 2.13 Å (of which 1 S is now 2.58 Å away). At a charge of −2, it has 2 S at 2.10 Å, where Si had 4 S at 2.13 Å (of which 2 S are now 2.76 to 3.21 Å away), and lies 0.8 Å off the site. At a charge of −4, it has 1 S at 2.16 Å and 1 Ag at 2.52 Å, where Si had 4 S at 2.13 Å (of which 3 S are now 2.72 to 3.57 Å away), and lies 1.7 Å off the site, and one S atom has moved 1.3 Å away from the defect's site. At a charge of −1 the defect has the trapped hole. It is shared by two S, which close from 3.21 to 2.82 Å and hold 34% and 26% of its orbital.", "Formation energy, not settled: 1.28 eV with the Fermi level in mid-gap (2.09 eV at the valence-band top and −1.35 eV at the conduction-band bottom), under the conditions of growth that favour the defect most, with chemical potentials, counted from the elements at 0 K, of −0.03 eV for S and −2.76 eV for Si, in equilibrium with solid Ag₈SiS₆ from the Materials Project, solid Sr₂SiS₄ from the Materials Project and solid AgS₂ (structure by analogy). Under the conditions that favour it least, it costs 2.39 eV more. Where the energy is below zero, the defect would form until it had moved the Fermi level.", "At a charge of −4 the defect can capture a hole from the valence-band top, which frees 0.87 eV. Its luminescence isn't settled, since with the atoms held the charge of −3 didn't stay on the defect, so these numbers are only for information. The atoms then rearrange, by 21.6 amu^½ Å in mass-weighted distance, and give 0.13 eV to phonons, so the emission peaks at 0.75 eV. Of that relaxation, 0.12 eV is the correction for the cell's size, mostly for the ions' polarisation beyond it. The motion and its forces are only those within the cell. An atom moves by 1.5 Å or more, so that distance is too long if a like site lies nearer. They relax too little within the cell for the phonons' energy to be told from noise, but by a classical estimate the band is 0.19 eV wide at half its height at 300 K. The two states' parabolas cross 1.1 eV up, which is the classical barrier to capture without light. Any error in HSE06's gap passes into these energies. This capture is at the level (−3/−4), 0.87 eV above the valence-band top and 0.83 eV below the conduction-band bottom. That isn't among the levels above, since the state at a charge of −3 misses being stable by 0.37 eV where it comes nearest. In that state, with one unpaired electron and 76% of the atoms' spin on two S, it has 1 S at 2.12 Å, where Si had 4 S at 2.13 Å (of which 3 S are now 2.61 to 3.39 Å away), and lies 0.9 Å off the site, and one Ag atom has moved 0.8 Å towards the defect's site.", "At a charge of −4 at least one starting structure didn't settle, or rearranged the whole cell, and is left out.", "These further numbers aren't settled. Another state at a charge of −4 isn't counted, since the whole cell rearranged. If it is counted, then by r²SCAN's own states, at 0, −1, −2, −3 and −4, without the trapped one, (−2/−4) lies 0.77 eV below the conduction-band bottom."], "on_the_method": {"known_error": "This sort of defect wasn't checked systematically, but donors' levels deeper than 0.1 eV were 0.4 eV from measured ones on average, and anion vacancies' 0.6 eV; formation energies were 0.5 eV off for Schottky and Frenkel pairs, nearly all in halides, and a like calculation of neutral oxygen vacancies was 0.8 eV off."}}, "run_times": {"this_property": ["Our DFT code, r²SCAN single point (8 atoms, 4×4×4 k-mesh): 5 s on 4 vCPUs (AMD EPYC).", "Our DFT code, HSE06 single point (8 atoms, 96 k-points): 4.3 min on 16 vCPUs (AMD EPYC).", "Our DFT code, r²SCAN single point with band energies (8 atoms, 108 k-points, bands at 4 k-points): 11 s on 4 vCPUs (AMD EPYC).", "Our DFT code, r²SCAN DFPT Γ-point phonons, permittivity and Born charges with their ground state (8 atoms, 96 k-points, further k-points of its own for the field's response): 96 s on 4 vCPUs (Intel Xeon Platinum 8488C).", "pydefect, finite-size charge corrections, 33 runs: 2 to 3 s each on 4 vCPUs (AMD EPYC), summing to 88 s.", "Its runs, timed or not, include those on the perfect crystal, and any on an element, but not those behind its hull of competing phases."]}}